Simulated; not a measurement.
{"formula": "RbCu2TaSe4", "space_group": "Ama2", "property": "piezoelectric response", "method": {"name": "r²SCAN+rVV10, from the Berry phases and stresses of strained cells, the Born charges and the vibrations at Γ, at 0 K, with the response to a field in r²SCAN", "program": "dft", "known_error": "In our tests of r²SCAN on three crystals like wurtzite, d₃₃ was 2 to 20% from the measured one, and a soft crystal's coefficients, or those whose electrons' and atoms' parts largely cancel, can be much further off."}, "notes": ["The coefficients are the independent ones of one domain, in Voigt's notation, with x along a and y in the plane of a and b. e is for a held strain, and d for a free crystal. Both change sign in the inverted crystal.", "The values leave out spin–orbit coupling.", "The remaining notes are on the crystal's structure and ground state.", "r²SCAN+rVV10 puts Cu's and Ag's filled d levels too high, so such a compound's gap is typically 0.6 to 1.1 eV too narrow, and can close."], "structure": {"cell": {"a": 7.672, "b": 19.143, "c": 5.663}, "sites": [["Rb", "4b", 0.25, 0.1829, 0], ["Cu", "4a", 0, 0, 0.2634], ["Cu", "4b", 0.25, 0.3944, 0.247], ["Ta", "4b", 0.25, 0.392, 0.7472], ["Se", "4b", 0.25, 0.291, 0.4957], ["Se", "4b", 0.25, 0.4971, 0.4994], ["Se", "8c", 0.0067, 0.1062, 0.4959]], "relaxed_in": "r²SCAN+rVV10", "starting_structure": "a measured one from the Crystallography Open Database"}, "values": {"largest_longitudinal_e_C_per_m2": 0.17, "largest_longitudinal_d_pC_per_N": 6.2, "largest_shear_d_pC_per_N": 14.8, "size_of_hydrostatic_d_pC_per_N": 1.0, "largest_longitudinal_g_mV_m_per_N": 82.7, "largest_thickness_coupling_k2_percent": 0.9, "largest_shear_thickness_coupling_k2_percent": 3.3, "largest_clamped_film_e31f_C_per_m2": 0.23, "largest_harvesting_figure_GPa": 0.69, "e_C_per_m2": {"e15": 0.18, "e24": 0.02, "e31": 0.04, "e32": 0.0, "e33": 0.08}, "d_pC_per_N": {"d15": 14.8, "d24": 1.3, "d31": 0.7, "d32": -0.7, "d33": 1.1}, "elastic_constants_GPa": {"C11": 47.3, "C12": 12.1, "C13": 13.1, "C22": 37.5, "C23": 17.0, "C33": 77.9, "C44": 14.7, "C55": 12.0, "C66": 4.2}}, "ground_state": {"method": "r²SCAN+rVV10", "program": "dft", "energy_above_hull_meV_per_atom": 0, "magnetic_order": "none"}, "notes_on_the_results": {"notes": ["The longitudinal e is largest in size along (x, y, z) = (0.76, 0.00, 0.65), at +0.17 C/m². Of that, −0.15 comes from the electrons with the atoms held, and +0.32 from the atoms' shifts.", "A plate's most nearly longitudinal thickness vibration has a coupling k² of up to 0.9%, with the plate's normal along (x, y, z) = (0.81, 0.00, 0.59). Along it, the static permittivity with the cell held is 8.3, and the stiffness against stretching is 46 GPa. A shear thickness vibration's k² is up to 3.3%, with the normal along a. Its motion is along (x, y, z) = (0.00, 0.00, 1.00), with an e of 0.18 C/m² in size and a stiffness at zero field of 12.0 GPa. The static permittivity along that normal is 8.6.", "In a film that its substrate holds in the plane, the transverse coefficient e₃₁,f, which is the charge on its faces for a stretch in the plane, is up to 0.23 C/m² in size, with the film's normal along (x, y, z) = (0.91, 0.00, 0.41). With that normal, e₃₁,f is −0.23 C/m² for a stretch along (x, y, z) = (−0.41, 0.00, 0.91), against −0.05 for one across that. Of the −0.23, +0.14 comes from the electrons with the atoms held, and −0.37 from the atoms' shifts, to which the vibration at 285 cm⁻¹ (60% Se and 34% Ta, by kinetic energy) gives −0.23. The harvesting figure e₃₁,f²/ε is up to 0.69 GPa, with the normal along (x, y, z) = (0.91, 0.00, 0.42), where the film's relative permittivity is 8.6.", "In size, the largest longitudinal d is 6.2 pC/N, along (x, y, z) = (0.80, 0.00, 0.60). The largest voltage coefficient g of a plate with electrodes on its faces, which is d over the free crystal's permittivity, both along its normal, is 82.7 mV m/N, along (x, y, z) = (0.79, 0.00, 0.62). The largest shear coefficient of any cut is 14.8 pC/N in size, with the field along a, and the shear in a plane that contains the field. The hydrostatic coefficient, which is the polarisation that an equal pressure on all sides gives, is 1.0 pC/N in size. For a field along the polar axis, in whichever sense gives the larger result, the least of the three principal strain coefficients is −0.7 pC/N. That is no further from zero than its error of 0.8 pC/N, so its sign isn't settled."]}, "run_times": {"this_property": ["r²SCAN+rVV10 finite-difference Γ-point phonons with their ground state (16 atoms, 48 k-points): 7.4 min on 4 vCPUs (AMD EPYC 9R45).", "r²SCAN DFPT permittivity and Born charges with their ground state (16 atoms, 48 k-points, further k-points of its own for the field's response): 2.4 min on 4 vCPUs (Intel Xeon 6975P-C).", "r²SCAN+rVV10 single point with Berry-phase polarisation (16 atoms, 180 k-points): 13 s on one H100 GPU.", "r²SCAN+rVV10 single point with Berry-phase polarisation, 6 runs (16 atoms, 180 k-points): 2.3 to 4.2 min each on 16 vCPUs (AMD EPYC), summing to 17 min.", "Together these used 5.3 vCPU-hours and 13 s of an H100."]}}